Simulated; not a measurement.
{"material": "amorphous SiO₂/largely crystalline HfO₂ with an oxide layer of 75% Tb and 25% Ca", "family": "dipole layers between amorphous silica and largely crystalline hafnia", "design": {"dopant": "Tb", "codopant": "Ca", "share": 25}, "added_cations_1e14_per_cm2": {"Ca": 1.81, "Tb": 5.44}, "method": "Learned potentials made this structure. NEP89 quenched the two films, and PET-MAD relaxed them, and then, with every mass set to 25 u, melted the middle of the stack at 5000 K, held it at 3200 K for 4.5 ps, cooled it to 1400 K in 9 ps and then to 100 K, and relaxed it. r²SCAN in our DFT code at 500 eV (PAW, Γ point, dipole correction) then relaxed it for up to 12 steps, towards 0.12 eV/Å. Atoms tagged 0 stayed where the potentials put them, and those tagged 2 moved as one body. The undoped stacks' and crystalline oxides' values were calculated beforehand in our DFT code, with the same PAW files. A threshold shift is the vacuum step of a blank, which is the same stack with a layer of HfO₂, less this stack's. The learned potential is poor for open 4f shells, so it melted Y in place of Tb, and only the DFT relaxation tells the two apart. There Tb is trivalent, with its 4f electrons held in the core, so their levels are left out of the gap.", "check_against_measurements": "This method missed its check: for six elements, differences between mean shifts were 0.32 V off, where 0.25 was allowed and predicting no change gives 0.44. That supports a large change's direction, and not its size. The other quantities are unchecked. No measured shift was compared for Ca. No measured shift was compared for Tb.", "limits": "There is no silicon channel, gate metal or fixed charge, and the layer was put at the interface by hand. The potentials have no explicit long-range electrostatics. PET-MAD's energies favour large dipoles more than r²SCAN's do, so it probably exaggerates differences between layers. The slab's free faces can set its gap. The melt's height is fixed by an assumed volume for each oxide, which the added thickness mostly repeats.", "note": "This is one small glass. Its step scatters from glass to glass by 0.6 to 1.2 V, depending on the layer, so only the mean of many is a prediction. A state's shares are as our DFT code divides it among the atoms, and another division would give other shares.", "caution": "Some of these results are doubtful; see the notes after them.", "zero_of_the_shifts": "The blank only adds HfO₂ to HfO₂, which should shift nothing, yet its vacuum step lies 0.26 ± 0.05 V from that of the stack with no layer, for an unknown cause. So the zero of these shifts is unsure by about that much, and those from the blank were mostly more negative than the measured ones.", "threshold_shift_of_all_cells_V": {"mean": -0.544, "standard_error": 0.074, "cells": 127, "mean_from_the_stack_with_no_layer": -0.282}, "r2SCAN": {"vacuum_step_hafnia_less_silica_eV": 0.111, "slab_gap_eV": 3.605, "highest_filled_state_shares": {"O": 0.94, "Si": 0.01, "Hf": 0.0, "Tb": 0.03, "Ca": 0.01}, "lowest_empty_state_shares": {"O": 0.69, "Si": 0.24, "Hf": 0.0, "Tb": 0.06, "Ca": 0.01}, "threshold_shift_V": -1.45, "largest_force_left_eV_per_angstrom": 0.117, "dopants": {"Ca": {"effective_coordination_number": 4.0, "oxygen_bond_angstrom": 2.314, "share_of_its_oxygens_on_Si": 0.71, "share_of_its_oxygens_on_Hf": 0.14}, "Tb": {"effective_coordination_number": 5.04, "oxygen_bond_angstrom": 2.271, "share_of_its_oxygens_on_Si": 0.64, "share_of_its_oxygens_on_Hf": 0.41}}, "Si_O_Si_bridges": 38, "oxygens_on_one_Si": 20, "O_O_bonds": 0}, "structure_from_the_learned_potentials": {"cell_angstrom": [10.5, 10.5, 30.0], "elements": "O Si O O O O Si O O O Si O O O Si O O Si O Si O Si O O O Si O Si Si O Si Si O O O O Si O O O O O Si O O O O O Si Si Si Si O O O O O O O O Si O O Si Si Si O O Si O Si O Hf O O O Hf Hf Hf O O O Hf Hf O O O Hf Hf O O Hf O O O O Hf O O Hf Hf Hf O O O O O O Hf O Hf O O O O O Hf O Hf Hf O Hf O Hf O O O O O O Hf O Hf O O O O O Hf Hf O O O O Tb O O O O O O O O O Tb Ca Ca Tb O Tb Tb Tb O", "tags": "1010111101100101101110101000101111011100001000010010101001000001011011002222222111221221121211111221122211222111212121212121212122112212121112111111111111111111111", "positions_angstrom": [[9.549, 2.123, 17.389], [9.276, 6.598, 9.21], [5.835, 8.13, 10.538], [2.996, 5.014, 5.493], [5.754, 5.466, 10.372], [5.728, 0.184, 10.839], [9.146, 6.56, 15.372], [3.488, 8.658, 16.49], [1.563, 6.036, 7.224], [8.29, 6.437, 10.517], [9.873, 0.439, 11.681], [9.256, 2.443, 7.778], [2.486, 1.594, 9.218], [8.755, 8.122, 15.134], [8.118, 1.306, 7.667], [8.494, 10.47, 10.937], [3.699, 4.577, 12.997], [5.619, 5.34, 8.764], [3.707, 9.135, 11.825], [4.754, 9.386, 10.602], [5.042, 6.418, 17.014], [3.418, 9.474, 7.747], [7.296, 2.196, 11.636], [8.483, 7.932, 8.692], [5.547, 0.022, 14.924], [4.455, 5.193, 6.196], [5.246, 6.572, 5.834], [1.819, 4.564, 6.561], [6.318, 0.445, 16.275], [4.248, 5.209, 7.854], [10.124, 4.456, 13.795], [1.354, 2.457, 10.052], [1.223, 4.44, 13.454], [9.742, 6.038, 13.929], [0.328, 7.123, 9.157], [9.759, 3.723, 15.159], [3.64, 7.258, 17.276], [2.112, 3.266, 11.219], [0.644, 3.569, 9.065], [4.739, 2.2, 7.91], [10.146, 8.079, 6.783], [4.772, 8.794, 7.172], [6.694, 6.767, 11.028], [6.522, 4.073, 8.245], [7.016, 1.912, 6.633], [3.622, 9.763, 9.35], [6.17, 6.789, 8.292], [10.437, 10.07, 16.752], [5.922, 2.996, 7.154], [5.887, 7.631, 6.919], [7.178, 0.891, 10.632], [8.675, 8.676, 7.266], [0.201, 9.654, 12.189], [8.685, 10.321, 7.315], [9.314, 1.197, 13.05], [0.257, 4.085, 6.458], [2.465, 3.141, 7.082], [6.661, 6.468, 12.565], [2.119, 8.528, 7.6], [7.323, 1.287, 9.082], [10.026, 3.853, 7.911], [3.101, 0.407, 7.014], [5.366, 3.873, 5.894], [8.288, 2.512, 12.956], [0.922, 7.451, 7.663], [9.201, 0.553, 17.158], [9.276, 3.759, 12.559], [9.201, 5.213, 8.312], [2.303, 4.558, 12.194], [0.265, 1.413, 10.709], [3.167, 1.871, 7.762], [7.318, 8.254, 6.429], [9.709, 2.434, 22.977], [8.354, 9.438, 24.438], [3.104, 5.934, 24.447], [8.354, 5.933, 24.439], [9.722, 5.933, 22.97], [7.053, 4.181, 24.076], [9.722, 9.435, 22.969], [8.854, 0.046, 18.681], [4.194, 9.433, 20.779], [4.708, 7.44, 14.475], [1.807, 7.683, 24.077], [7.059, 7.684, 24.068], [1.695, 6.101, 20.19], [8.296, 0.698, 22.487], [5.904, 2.436, 24.505], [0.228, 2.757, 19.04], [8.154, 7.525, 20.381], [3.046, 4.176, 22.496], [1.53, 4.195, 18.57], [1.8, 0.686, 24.084], [9.64, 7.587, 18.978], [6.294, 0.644, 19.251], [9.378, 5.902, 20.954], [6.913, 5.816, 20.574], [5.584, 9.294, 19.198], [0.652, 2.434, 24.507], [5.575, 4.182, 22.692], [5.497, 2.49, 19.022], [2.813, 4.309, 20.289], [4.47, 5.934, 22.975], [0.326, 4.181, 22.694], [5.914, 5.939, 24.497], [1.083, 0.766, 18.858], [9.466, 2.388, 20.642], [3.058, 7.686, 22.493], [5.574, 0.688, 22.692], [4.458, 2.435, 22.984], [4.222, 2.357, 20.755], [2.733, 0.814, 20.37], [4.075, 7.653, 18.85], [5.915, 9.432, 24.498], [7.755, 5.788, 15.81], [5.585, 7.686, 22.681], [9.536, 4.463, 18.762], [7.053, 0.687, 24.076], [6.967, 2.572, 20.48], [4.469, 9.436, 22.977], [0.093, 9.394, 19.266], [3.096, 2.437, 24.465], [2.729, 7.82, 20.421], [8.297, 4.175, 22.488], [8.197, 4.262, 20.303], [0.663, 5.938, 24.501], [1.58, 8.213, 18.524], [3.103, 9.437, 24.449], [4.241, 4.178, 18.879], [0.326, 0.688, 22.693], [3.045, 0.698, 22.498], [5.536, 5.827, 19.086], [6.107, 9.573, 17.178], [1.801, 4.181, 24.083], [8.346, 2.436, 24.456], [10.295, 6.376, 16.494], [0.337, 7.685, 22.684], [1.687, 2.583, 20.542], [8.309, 7.686, 22.483], [7.902, 0.66, 20.454], [0.631, 6.127, 18.279], [6.976, 9.293, 20.677], [0.662, 9.431, 24.5], [7.287, 2.958, 14.131], [9.434, 9.469, 20.894], [1.746, 8.035, 11.65], [6.699, 7.575, 18.848], [3.77, 0.664, 18.631], [2.03, 5.965, 11.457], [4.218, 5.953, 20.793], [1.614, 9.513, 20.695], [7.994, 0.519, 16.073], [2.42, 6.244, 17.03], [1.789, 7.993, 13.762], [6.777, 4.19, 18.51], [3.806, 9.344, 14.182], [5.867, 4.425, 12.712], [2.842, 6.078, 14.639], [2.283, 10.36, 17.108], [2.031, 10.468, 14.995], [7.954, 3.55, 16.311], [6.41, 7.668, 15.706], [0.203, 9.356, 14.509], [6.04, 1.929, 16.96]]}, "structure_after_r2SCAN": {"cell_angstrom": [10.5, 10.5, 30.0], "elements": "O Si O O O O Si O O O Si O O O Si O O Si O Si O Si O O O Si O Si Si O Si Si O O O O Si O O O O O Si O O O O O Si Si Si Si O O O O O O O O Si O O Si Si Si O O Si O Si O Hf O O O Hf Hf Hf O O O Hf Hf O O O Hf Hf O O Hf O O O O Hf O O Hf Hf Hf O O O O O O Hf O Hf O O O O O Hf O Hf Hf O Hf O Hf O O O O O O Hf O Hf O O O O O Hf Hf O O O O Tb O O O O O O O O O Tb Ca Ca Tb O Tb Tb Tb O", "tags": "1010111101100101101110101000101111011100001000010010101001000001011011002222222111221221121211111221122211222111212121212121212122112212121112111111111111111111111", "positions_angstrom": [[9.582, 2.087, 17.161], [9.276, 6.598, 9.21], [5.868, 8.139, 10.494], [2.996, 5.014, 5.493], [5.764, 5.485, 10.369], [5.718, 0.182, 10.816], [9.145, 6.589, 15.125], [3.52, 8.661, 16.247], [1.563, 6.036, 7.224], [8.296, 6.43, 10.503], [9.862, 0.387, 11.568], [9.256, 2.443, 7.778], [2.486, 1.594, 9.218], [8.739, 8.141, 14.879], [8.118, 1.306, 7.667], [8.457, 10.399, 10.892], [3.759, 4.536, 12.896], [5.619, 5.34, 8.764], [3.709, 9.084, 11.743], [4.774, 9.373, 10.567], [5.043, 6.425, 16.772], [3.418, 9.474, 7.747], [7.34, 2.153, 11.614], [8.483, 7.932, 8.692], [5.574, 0.075, 14.664], [4.455, 5.193, 6.196], [5.246, 6.572, 5.834], [1.819, 4.564, 6.561], [6.35, 0.475, 16.018], [4.248, 5.209, 7.854], [10.185, 4.461, 13.659], [1.331, 2.432, 10.033], [1.284, 4.509, 13.345], [9.721, 6.023, 13.694], [0.328, 7.123, 9.157], [9.866, 3.758, 15.041], [3.653, 7.273, 17.053], [2.092, 3.176, 11.226], [0.644, 3.569, 9.065], [4.739, 2.2, 7.91], [10.146, 8.079, 6.783], [4.772, 8.794, 7.172], [6.71, 6.778, 11.014], [6.522, 4.073, 8.245], [7.016, 1.912, 6.633], [3.622, 9.763, 9.35], [6.17, 6.789, 8.292], [10.441, 10.044, 16.553], [5.922, 2.996, 7.154], [5.887, 7.631, 6.919], [7.175, 0.867, 10.621], [8.675, 8.676, 7.266], [0.219, 9.604, 11.996], [8.685, 10.321, 7.315], [9.367, 1.134, 12.97], [0.257, 4.085, 6.458], [2.465, 3.141, 7.082], [6.716, 6.539, 12.56], [2.119, 8.528, 7.6], [7.323, 1.287, 9.082], [10.026, 3.853, 7.911], [3.101, 0.407, 7.014], [5.366, 3.873, 5.894], [8.365, 2.48, 12.893], [0.922, 7.451, 7.663], [9.198, 0.532, 16.917], [9.377, 3.685, 12.442], [9.201, 5.213, 8.312], [2.371, 4.527, 12.096], [0.196, 1.382, 10.577], [3.167, 1.871, 7.762], [7.318, 8.254, 6.429], [9.721, 2.455, 22.702], [8.366, 9.459, 24.163], [3.116, 5.955, 24.173], [8.366, 5.955, 24.164], [9.734, 5.954, 22.696], [7.065, 4.203, 23.802], [9.734, 9.456, 22.694], [8.829, 0.03, 18.429], [4.189, 9.464, 20.508], [4.683, 7.431, 14.246], [1.819, 7.705, 23.803], [7.071, 7.706, 23.794], [1.709, 6.138, 19.902], [8.308, 0.719, 22.212], [5.916, 2.457, 24.231], [0.249, 2.754, 18.798], [8.166, 7.554, 20.11], [3.058, 4.198, 22.222], [1.528, 4.203, 18.323], [1.811, 0.707, 23.81], [9.675, 7.605, 18.723], [6.304, 0.671, 19.002], [9.405, 5.908, 20.654], [6.927, 5.846, 20.318], [5.595, 9.327, 18.941], [0.664, 2.455, 24.232], [5.587, 4.203, 22.418], [5.511, 2.508, 18.778], [2.824, 4.334, 20.019], [4.482, 5.956, 22.7], [0.338, 4.203, 22.42], [5.926, 5.96, 24.222], [1.094, 0.798, 18.629], [9.473, 2.421, 20.37], [3.07, 7.708, 22.218], [5.586, 0.709, 22.418], [4.47, 2.457, 22.709], [4.229, 2.375, 20.485], [2.74, 0.831, 20.12], [4.095, 7.673, 18.608], [5.927, 9.454, 24.224], [7.763, 5.81, 15.572], [5.597, 7.707, 22.406], [9.508, 4.456, 18.416], [7.064, 0.708, 23.801], [6.973, 2.601, 20.229], [4.481, 9.457, 22.702], [0.1, 9.417, 19.007], [3.107, 2.458, 24.191], [2.727, 7.866, 20.161], [8.308, 4.196, 22.214], [8.204, 4.288, 20.032], [0.674, 5.959, 24.227], [1.627, 8.306, 18.253], [3.115, 9.458, 24.174], [4.247, 4.197, 18.611], [0.338, 0.71, 22.419], [3.057, 0.719, 22.223], [5.546, 5.851, 18.846], [6.117, 9.608, 16.918], [1.813, 4.202, 23.809], [8.358, 2.457, 24.182], [10.315, 6.444, 16.228], [0.348, 7.706, 22.409], [1.7, 2.611, 20.295], [8.321, 7.708, 22.209], [7.901, 0.676, 20.2], [0.616, 6.122, 18.031], [6.97, 9.313, 20.42], [0.674, 9.453, 24.225], [7.396, 2.971, 14.072], [9.427, 9.49, 20.624], [1.773, 7.972, 11.501], [6.716, 7.6, 18.577], [3.788, 0.67, 18.381], [2.135, 5.888, 11.265], [4.225, 5.97, 20.524], [1.599, 9.536, 20.463], [8.023, 0.494, 15.806], [2.427, 6.263, 16.833], [1.761, 7.96, 13.599], [6.786, 4.218, 18.271], [3.799, 9.383, 14.011], [5.94, 4.52, 12.898], [2.835, 6.091, 14.488], [2.286, 10.352, 16.893], [2.009, 10.49, 14.77], [8.053, 3.621, 16.252], [6.412, 7.698, 15.456], [0.182, 9.357, 14.306], [6.098, 1.949, 16.725]]}, "notes_on_the_results": {"known_limit": "Where our DFT code holds a lanthanide's 4f shell in the core, it uses pslibrary's PAW files with an added f projector. That projector was set by agreement with VASP, so a repeat in VASP isn't wholly independent. "}, "run_times": ["melt and quench of 2 cells with the learned potential PET-MAD, 64 runs (163 atoms): 2,043 to 5,479 s each on 4 vCPUs (AMD EPYC, Intel Xeon).", "r²SCAN relaxation in our DFT code, 127 runs (163 atoms): 131 to 1,026 s each on 16 vCPUs (AMD EPYC, Intel Xeon).", "HSE06 single point in our DFT code, 4 runs (163 atoms): 568 to 912 s each on 16 vCPUs (AMD EPYC, Intel Xeon)."]}